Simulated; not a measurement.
{"step": "CH3C(O)2CHC(CH3)O* + O* → CH3C(O)2CHC(CH2)O* + OH*", "face": "Rh(100)", "about": "Part of a network of reactions for the thermal atomic layer deposition of Rh on itself. The slab was cut from the crystal at rev-vdW-DF2's lattice (a = 3.811 Å), and is 7.6 Å thick, with its lowest 60% of atoms held. In rev-vdW-DF2 its surface energy is 14% above that of the lowest face that was tried, (111). In rev-vdW-DF2's tests of this slab with Cl, CO and an adatom, a finer k-mesh than the energies' moved an energy of adsorption by up to 0.01 eV (0.6%), a wider cell (where the site was the same) by 0.007 eV (0.4%), and more held layers by 0.02 eV (1.1%), where the percentages are of those energies' mean size.", "method": "Plane-wave PAW DFT in our DFT code. rev-vdW-DF2 made the structures and vibrations, from starts that learned potentials proposed, and r²SCAN+rVV10, optB88-vdW and RPBE are single points on those structures. optB88-vdW is close kin to rev-vdW-DF2, so their agreement shows little, and RPBE has no dispersion, so it binds large fragments too weakly. A star marks what is adsorbed. Each fragment is alone in its cell on a clean face, where a film that grows is crowded and rough. Energies are electronic, with no zero-point energy unless they say so. The slab is Rh80, with its lowest 48 atoms held, in a cell of 1.16 nm² by 25 Å, with a dipole correction. Its k-mesh is 2×2 shifted for structures and 3×3 for energies, which are extrapolated from a Gaussian smearing of 0.2 eV. Each energy had a search for lower electronic states. rev-vdW-DF2's also tested for a magnet, and the other methods have spin only where it found one. Wavenumbers are with the slab held still, so by the reduced mass the stretch of a bond to one of its atoms is too low, by up to about half where that atom is much the lighter. Reactants and products are each at their lowest found, and apart, from runs that aren't among those timed here. Atoms count as bonded within 1.22 times the sum of their covalent radii plus 0.1 Å, and hollows of different stacking aren't told apart.", "search": "The learned potential PET-MAD began 18 scans and 40 guesses with the bonds half made, and refined the lowest, which it also tried at 24 other places. Another learned potential climbed from 32 copies of the lowest tops. DFT tried 4 of the lowest paths, and a lower one may exist. Moves between sites and conformers are taken to be faster than the step. One calculator jumped between all these structures, which is the likely cause of any warning on its trajectory's energy.", "known_errors": ["Against 15 barriers of small molecules on Ru, Rh, Ir and NiAl, derived from measurements (three are those of functionals that match molecular beams, one of them RPBE), the mean absolute error was 0.41 eV (46% of the mean size) in rev-vdW-DF2, 0.50 (55%) in r²SCAN+rVV10, 0.35 (39%) in optB88-vdW and 0.16 (18%) in RPBE. On average rev-vdW-DF2 put the 7 from the gas 0.56 eV (77%) too low, the 5 splittings on the surface 0.29 eV (31%) too low and the 3 recombinations 0.28 eV (22%) too high. In rev-vdW-DF2, 29 differences between them of over 0.2 eV (0.87 on average) were 58% off, and 86% had the right sign. So rev-vdW-DF2 missed our pass mark (0.2 eV and 25%, with differences under 50% off and 85% right in sign). RPBE met it. Trends between faces are barely tested. No measured case had a halogen, a precursor or a large ligand, or was on Mo or a silicide.", "A random 162 steps were searched again on PET-MAD alone, about three times as hard and from another seed. In rev-vdW-DF2 its top was over 0.1 eV lower (about 14% of a typical barrier) in 24, and that much higher in 11. Only 10 of the lower ones were converged saddles that lead to the products, and those were at most 0.5 eV lower.", "As a test of the program alone, VASP made r²SCAN+rVV10 single points on the same structures for 1099 steps of smaller fragments without spin. Its barriers differed from our DFT code's by a mean 0.004 eV (0.6% of their mean size), and by at most 0.03."], "outcome": "The top is a saddle that was converged on DFT's forces, with a negative curvature along its mode. DFT relaxations from its two sides gave the structures before and after it. Those could stop at 0.05 eV/Å, so either may be a shelf and no true minimum.", "top_above_the_reactants_eV": {"rev-vdW-DF2": 0.84, "r²SCAN+rVV10": 0.84, "optB88-vdW": 0.92, "RPBE": 1.04, "range": "0.20 eV, 22% of their mean size (0.08 eV without RPBE)"}, "reaction_energy_eV": {"rev-vdW-DF2": -0.58, "r²SCAN+rVV10": -0.61, "optB88-vdW": -0.55, "RPBE": -0.55, "range": "0.06 eV, 10% of their mean size (0.06 eV without RPBE)", "signs": "agree"}, "rates": {"about": "By transition-state theory, at kT/h over the highest in free energy of the top and the two sides, with no tunnelling, diffusion or count of equivalent paths. Where two fragments meet, a constant is per site, and is to be multiplied by both coverages. The adsorbate's atoms vibrate harmonically on a rigid slab, with imaginary modes and those under 50 cm⁻¹ raised to that, which understates the entropy of what is loosely bound.", "°C": [200, 300, 400], "forward": {"rev-vdW-DF2_zero_point_change_to_the_top_eV": -0.12, "rev-vdW-DF2_prefactor_over_the_top_at_300_°C_per_s": "5.1e+11", "log10_rate_constant_per_s": {"rev-vdW-DF2": [4.1, 5.4, 6.4], "r²SCAN+rVV10": [4.1, 5.4, 6.4], "optB88-vdW": [3.2, 4.7, 5.8], "RPBE": [1.9, 3.6, 4.8], "range": [2.2, 1.8, 1.6], "range_without_RPBE": [0.9, 0.7, 0.6]}}, "backward": {"rev-vdW-DF2_zero_point_change_to_the_top_eV": -0.16, "rev-vdW-DF2_prefactor_over_the_top_at_300_°C_per_s": "4.1e+12", "log10_rate_constant_per_s": {"rev-vdW-DF2": [-0.8, 1.6, 3.2], "r²SCAN+rVV10": [-1.2, 1.2, 2.9], "optB88-vdW": [-1.4, 1.1, 2.8], "RPBE": [-2.7, 0.0, 1.9], "range": [1.9, 1.6, 1.3], "range_without_RPBE": [0.6, 0.5, 0.4]}}}, "in_rev-vdW-DF2": {"apart": {"CH3C(O)2CHC(CH3)O*": "C to 1 Rh (×2); O to 2 Rh (×2); O to 1 Rh", "O*": "O to 4 Rh", "CH3C(O)2CHC(CH2)O*": "C to 1 Rh (×3); O to 2 Rh (×2); O to 1 Rh", "OH*": "O to 2 Rh"}, "along_the_path": {"before": {"eV_against_the_top_on_the_structures_mesh": -0.72, "parting_C1–H2_Å": 1.12, "forming_H2–O16_Å": 3.43, "bonded": "C to 1 Rh (×2); O to 2 Rh (×4)"}, "top": {"eV_against_the_top_on_the_structures_mesh": 0.0, "parting_C1–H2_Å": 1.36, "forming_H2–O16_Å": 1.38, "bonded": "C to 1 Rh (×3); O to 2 Rh (×4)"}, "after": {"eV_against_the_top_on_the_structures_mesh": -1.12, "parting_C1–H2_Å": 2.61, "forming_H2–O16_Å": 0.98, "bonded": "C to 1 Rh (×3); O to 2 Rh (×4)"}}, "at_the_top": {"bonds_to_the_slab_Å": {"C1–Rh(s)": [2.34], "C5–Rh(s)": [2.36], "O6–Rh(s)": [2.14, 2.17], "C7–Rh(s)": [2.12], "O14–Rh(s)": [2.07, 2.1], "O15–Rh(s)": [2.05, 2.17], "O16–Rh(s)": [1.97, 1.97]}, "own_bonds_Å": {"C1–H2": 1.36, "C1–C5": 1.47, "C5–O6": 1.34, "C5–C7": 1.45, "C7–C9": 1.53, "C9–C10": 1.52, "C9–O14": 1.43, "C9–O15": 1.44}, "bader_charge_e": -1.91, "bader_charges_e": {"C1": -0.24, "C5": 0.55, "O6": -1.01, "C7": -0.1, "C9": 0.9, "C10": 0.03, "O14": -0.91, "O15": -0.91, "O16": -0.84}, "work_function_eV": {"clean": 5.37, "with_it": 4.72}, "d_band_centre_of_the_bonded_atoms_when_clean_eV": -1.69, "largest_move_of_a_slab_atom_Å": 0.21, "wavenumbers_cm-1": "1469i 130 145 160 205 222 226 243 272 304 310 346 371 380 407 446 476 482 529 546 594 616 664 750 797 854 877 885 921 985 1038 1072 1148 1162 1205 1244 1286 1343 1370 1418 1422 1427 2929 2952 2989 3013 3031 3037", "structure_Å": "C1 0.00 0.00 2.29; H2 -1.19 0.19 1.68; H3 0.47 -0.98 2.42; H4 -0.59 0.22 3.20; C5 0.96 1.07 1.96; O6 2.22 0.69 1.66; C7 0.60 2.46 2.08; H8 -0.32 2.64 2.64; C9 1.61 3.60 2.27; C10 1.88 3.87 3.75; H11 2.31 2.98 4.22; H12 2.59 4.71 3.83; H13 0.94 4.14 4.26; O14 2.87 3.37 1.62; O15 1.14 4.81 1.66; O16 -2.47 0.64 1.44; Rh(s) -0.07 -0.69 0.06; Rh(s) 0.01 2.10 0.07; Rh(s) 2.66 -0.71 0.06; Rh(s) 2.77 2.01 0.07; Rh(s) 2.70 4.86 0.16; Rh(s) -0.15 4.75 0.06; Rh(s) -2.77 -0.73 0.06; Rh(s) -2.70 2.06 0.10"}}, "run_times": ["a search for a fragment's poses with the learned potential PET-MAD (95 atoms): 968 s on 16 vCPUs (Intel Xeon).", "a search for a step's saddles with the learned potential PET-MAD (96 atoms): 1,884 s on 16 vCPUs (Intel Xeon).", "rev-vdW-DF2 search for a saddle and its ends in our DFT code, with the learned potential PET-MAD choosing the steps, 2 runs (96 atoms): 781 to 6,927 s each on 16 vCPUs (Intel Xeon).", "rev-vdW-DF2 relaxation of a slab in our DFT code (80 atoms): 67 s on 16 vCPUs (Intel Xeon).", "rev-vdW-DF2 single point on a slab in our DFT code, with a search for lower electronic states, 3 runs (80 to 96 atoms): 36 to 1,439 s each on 16 vCPUs (AMD EPYC, Intel Xeon).", "r²SCAN+rVV10 single point on a slab in our DFT code, with a search for lower electronic states, 2 runs (80 to 96 atoms): 157 to 219 s each on 16 vCPUs (AMD EPYC).", "optB88-vdW single point on a slab in our DFT code, with a search for lower electronic states, 2 runs (80 to 96 atoms): 55 to 129 s each on 16 vCPUs (AMD EPYC, Intel Xeon).", "RPBE single point on a slab in our DFT code, with a search for lower electronic states, 2 runs (80 to 96 atoms): 51 to 153 s each on 16 vCPUs (AMD EPYC, Intel Xeon).", "searches for saddles and their ends with a learned potential, and not DFT (96 atoms): 20 s on one shared H100.", "rev-vdW-DF2 force constants of an adsorbate by finite differences in our DFT code, 3 runs (96 atoms): 713 to 1,712 s each on 16 vCPUs (AMD EPYC, Intel Xeon)."]}